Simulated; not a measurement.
{"material": "amorphous SiO₂/largely crystalline HfO₂ with an oxide layer of 75% Nb and 25% Th", "family": "dipole layers between amorphous silica and largely crystalline hafnia", "design": {"dopant": "Nb", "codopant": "Th", "share": 25}, "added_cations_1e14_per_cm2": {"Nb": 5.44, "Th": 1.81}, "method": "Learned potentials made this structure. NEP89 quenched the two films, and PET-MAD relaxed them, and then, with every mass set to 25 u, melted the middle of the stack at 5000 K, held it at 3200 K for 4.5 ps, cooled it to 1400 K in 9 ps and then to 100 K, and relaxed it. r²SCAN at 500 eV (PAW, Γ point, dipole correction) then relaxed it for up to 12 steps, towards 0.12 eV/Å. Atoms tagged 0 stayed where the potentials put them, and those tagged 2 moved as one body. The undoped stacks' and crystalline oxides' values were calculated beforehand in the DFT code, with the same PAW files. A threshold shift is the vacuum step of a blank, which is the same stack with a layer of HfO₂, less this stack's.", "check_against_measurements": "This method missed its check: for six elements, differences between mean shifts were 0.32 V off, where 0.25 was allowed and predicting no change gives 0.44. That supports a large change's direction, and not its size. The other quantities are unchecked. No measured shift was compared for Nb. No measured shift was compared for Th.", "limits": "There is no silicon channel, gate metal or fixed charge, and the layer was put at the interface by hand. The potentials have no explicit long-range electrostatics. PET-MAD's energies favour large dipoles more than r²SCAN's do, so it probably exaggerates differences between layers. The slab's free faces can set its gap. The melt's height is fixed by an assumed volume for each oxide, which the added thickness mostly repeats.", "note": "This is one small glass. Its step scatters from glass to glass by 0.6 to 1.2 V, depending on the layer, so only the mean of many is a prediction. A state's shares are as the DFT code divides it among the atoms, and another division would give other shares.", "zero_of_the_shifts": "The blank only adds HfO₂ to HfO₂, which should shift nothing, yet its vacuum step lies 0.26 ± 0.05 V from that of the stack with no layer, for an unknown cause. So the zero of these shifts is unsure by about that much, and those from the blank were mostly more negative than the measured ones. This layer's mean shift is negative from the blank and positive from the stack with no layer, so the calculation doesn't show which way it moves a threshold.", "threshold_shift_of_all_cells_V": {"mean": -0.131, "standard_error": 0.058, "cells": 126, "mean_from_the_stack_with_no_layer": 0.15}, "r2SCAN": {"vacuum_step_hafnia_less_silica_eV": -1.26, "slab_gap_eV": 3.536, "highest_filled_state_shares": {"O": 0.95, "Si": 0.0, "Hf": 0.04, "Nb": 0.0, "Th": 0.0}, "lowest_empty_state_shares": {"O": 0.35, "Si": 0.01, "Hf": 0.03, "Nb": 0.59, "Th": 0.02}, "threshold_shift_V": 0.233, "largest_force_left_eV_per_angstrom": 0.111, "dopants": {"Nb": {"effective_coordination_number": 4.23, "oxygen_bond_angstrom": 1.892, "share_of_its_oxygens_on_Si": 0.42, "share_of_its_oxygens_on_Hf": 0.33}, "Th": {"effective_coordination_number": 7.05, "oxygen_bond_angstrom": 2.393, "share_of_its_oxygens_on_Si": 0.0, "share_of_its_oxygens_on_Hf": 0.93}}, "Si_O_Si_bridges": 43, "oxygens_on_one_Si": 10, "O_O_bonds": 0}, "structure_from_the_learned_potentials": {"cell_angstrom": [10.5, 10.5, 30.0], "elements": "O Si O Si O O O O O O Si O Si O O O O Si O Si O O O Si O O Si O O O O Si Si Si O O Si O Si O O O O O O O Si Si Si O Si O Si Si O Si O O O O Si O Si Si O O O O O O Si O O Hf O O O O O O O Hf O O Hf O O Hf Hf Hf Hf O O O O O Hf O O O O O Hf O Hf Hf Hf O Hf O Hf Hf O O O Hf O Hf Hf O O O O Hf O O O O O O Hf O O Hf O O Hf O O Hf Hf O O O O Nb O O O Nb O Nb O O Nb O O O O O Th Nb Th O O O O O Nb O O", "tags": "100011000101101101011011100110011111000111001110001001111000010000000100112112122211122211122211212112212121122112112112212212222112221121122211111111111111111111111111111", "positions_angstrom": [[1.662, 3.681, 10.109], [8.499, 0.38, 6.652], [6.005, 5.307, 8.244], [9.253, 5.872, 7.187], [6.535, 1.791, 12.313], [6.779, 3.637, 10.287], [2.183, 1.842, 8.433], [8.112, 10.235, 8.095], [0.698, 2.908, 6.512], [6.332, 9.064, 9.727], [9.8, 2.844, 7.359], [9.615, 5.556, 11.017], [1.076, 2.281, 9.518], [5.594, 0.103, 7.626], [2.169, 4.042, 14.514], [8.794, 2.495, 11.194], [1.512, 9.627, 8.101], [6.265, 7.814, 10.76], [10.091, 1.973, 8.696], [8.841, 6.683, 10.086], [4.263, 4.11, 9.787], [7.318, 10.379, 5.64], [6.751, 1.11, 9.841], [3.007, 4.358, 10.781], [6.513, 8.183, 12.324], [7.854, 5.862, 6.354], [1.434, 7.113, 6.338], [9.239, 0.03, 10.95], [2.702, 8.458, 10.063], [1.994, 0.681, 6.072], [9.397, 4.352, 7.726], [9.527, 9.226, 11.831], [9.902, 1.376, 11.538], [1.342, 8.021, 13.14], [8.68, 9.48, 13.212], [4.811, 7.123, 10.746], [5.011, 2.874, 6.437], [5.503, 6.865, 6.137], [4.252, 7.87, 6.144], [7.243, 6.606, 10.299], [4.7, 0.019, 13.309], [0.867, 1.474, 10.895], [9.069, 6.907, 8.45], [4.816, 9.271, 5.429], [9.248, 8.047, 10.822], [2.52, 5.919, 10.744], [5.712, 1.255, 13.583], [2.5, 8.381, 8.493], [2.096, 2.129, 6.828], [8.59, 2.023, 6.63], [3.261, 7.294, 11.022], [5.71, 4.23, 5.856], [5.738, 3.947, 9.12], [9.744, 5.637, 12.681], [4.87, 2.452, 14.262], [7.225, 2.213, 10.899], [0.443, 6.696, 13.107], [1.685, 7.072, 7.957], [0.053, 6.23, 6.219], [9.991, 10.393, 6.346], [1.025, 9.971, 6.571], [3.492, 4.038, 12.291], [6.66, 10.376, 8.807], [6.28, 5.552, 6.643], [3.852, 8.416, 7.611], [5.303, 1.534, 5.555], [3.381, 3.003, 6.403], [5.571, 2.79, 7.982], [1.128, 8.597, 5.743], [10.059, 1.26, 13.144], [5.718, 0.02, 6.002], [2.946, 6.941, 5.652], [9.922, 0.101, 18.976], [10.188, 1.052, 17.097], [6.366, 9.135, 22.752], [9.814, 10.063, 15.634], [1.13, 7.771, 20.75], [6.364, 3.888, 22.753], [1.08, 2.618, 20.562], [8.117, 3.562, 24.564], [8.116, 8.814, 24.564], [4.614, 5.003, 23.046], [1.274, 10.279, 17.4], [1.171, 0.041, 20.849], [9.857, 1.439, 20.476], [9.865, 9.137, 22.748], [1.123, 1.12, 24.511], [8.115, 10.251, 23.038], [1.018, 4.092, 19.044], [2.876, 1.536, 20.459], [8.156, 4.037, 19.278], [9.868, 1.162, 22.557], [4.617, 1.12, 24.511], [2.863, 3.89, 22.754], [9.461, 2.153, 15.426], [10.087, 4.316, 13.55], [4.617, 10.25, 23.039], [4.61, 2.546, 20.277], [1.114, 3.56, 24.571], [8.064, 0.035, 20.811], [4.739, 1.945, 17.054], [6.366, 6.413, 22.562], [2.865, 7.666, 24.143], [1.867, 8.663, 14.532], [2.865, 2.413, 24.138], [2.859, 1.051, 17.109], [9.866, 2.416, 24.139], [0.586, 9.147, 12.276], [1.16, 9.225, 19.23], [1.111, 8.813, 24.565], [1.115, 5.001, 23.046], [9.892, 6.699, 20.441], [7.128, 3.416, 16.296], [2.868, 1.166, 22.551], [9.856, 2.65, 18.597], [2.858, 6.597, 20.44], [4.611, 3.56, 24.567], [6.298, 6.563, 20.425], [4.591, 9.171, 19.442], [9.869, 3.885, 22.752], [8.108, 1.123, 24.508], [1.114, 5.24, 20.843], [1.122, 6.373, 24.515], [1.114, 10.253, 23.038], [8.072, 5.229, 20.93], [2.87, 6.416, 22.559], [2.864, 9.141, 22.756], [9.865, 6.412, 22.561], [8.117, 6.372, 24.517], [8.161, 2.582, 20.693], [6.353, 1.37, 20.418], [6.364, 1.163, 22.552], [4.617, 8.81, 24.564], [6.366, 7.664, 24.143], [1.36, 1.957, 16.098], [6.102, 0.035, 18.896], [9.866, 7.668, 24.14], [2.673, 5.3, 18.812], [4.828, 7.851, 14.6], [6.364, 2.415, 24.136], [8.117, 5.002, 23.044], [4.616, 6.37, 24.521], [4.633, 0.059, 20.981], [4.588, 5.294, 20.768], [2.894, 8.11, 18.946], [6.643, 1.838, 16.804], [8.087, 7.706, 20.509], [8.299, 6.172, 13.189], [4.215, 4.497, 16.087], [0.492, 3.578, 15.154], [3.138, 0.175, 18.973], [8.868, 0.471, 14.432], [3.811, 10.132, 15.98], [0.446, 4.453, 16.7], [4.117, 4.191, 14.247], [2.534, 2.65, 18.499], [7.324, 7.653, 15.357], [5.469, 5.445, 13.827], [8.098, 0.623, 17.176], [6.713, 2.585, 18.676], [4.573, 4.068, 18.356], [3.744, 9.208, 14.406], [8.021, 9.168, 18.764], [6.085, 7.913, 18.817], [6.857, 0.868, 14.746], [2.881, 7.822, 12.524], [4.598, 7.795, 20.875], [10.058, 8.031, 18.803], [6.71, 6.987, 13.88], [9.791, 5.242, 19.006], [6.544, 5.219, 18.85]]}, "structure_after_r2SCAN": {"cell_angstrom": [10.5, 10.5, 30.0], "elements": "O Si O Si O O O O O O Si O Si O O O O Si O Si O O O Si O O Si O O O O Si Si Si O O Si O Si O O O O O O O Si Si Si O Si O Si Si O Si O O O O Si O Si Si O O O O O O Si O O Hf O O O O O O O Hf O O Hf O O Hf Hf Hf Hf O O O O O Hf O O O O O Hf O Hf Hf Hf O Hf O Hf Hf O O O Hf O Hf Hf O O O O Hf O O O O O O Hf O O Hf O O Hf O O Hf Hf O O O O Nb O O O Nb O Nb O O Nb O O O O O Th Nb Th O O O O O Nb O O", "tags": "100011000101101101011011100110011111000111001110001001111000010000000100112112122211122211122211212112212121122112112112212212222112221121122211111111111111111111111111111", "positions_angstrom": [[1.626, 3.75, 10.005], [8.499, 0.38, 6.652], [6.005, 5.307, 8.244], [9.253, 5.872, 7.187], [6.452, 1.714, 12.247], [6.755, 3.64, 10.306], [2.183, 1.842, 8.433], [8.112, 10.235, 8.095], [0.698, 2.908, 6.512], [6.336, 9.079, 9.753], [9.8, 2.844, 7.359], [9.581, 5.514, 10.982], [1.07, 2.311, 9.5], [5.594, 0.103, 7.626], [2.112, 3.828, 14.387], [8.758, 2.454, 11.197], [1.512, 9.627, 8.101], [6.255, 7.809, 10.767], [10.091, 1.973, 8.696], [8.833, 6.666, 10.074], [4.246, 4.125, 9.743], [7.318, 10.379, 5.64], [6.758, 1.127, 9.8], [2.962, 4.427, 10.679], [6.475, 8.124, 12.345], [7.854, 5.862, 6.354], [1.434, 7.113, 6.338], [9.378, 0.017, 10.816], [2.724, 8.521, 10.056], [1.994, 0.681, 6.072], [9.397, 4.352, 7.726], [9.553, 9.231, 11.748], [9.91, 1.37, 11.517], [1.303, 7.933, 13.134], [8.578, 9.492, 13.025], [4.798, 7.124, 10.722], [5.011, 2.874, 6.437], [5.503, 6.865, 6.137], [4.252, 7.87, 6.144], [7.238, 6.614, 10.294], [4.536, -0.082, 13.184], [0.888, 1.581, 10.923], [9.069, 6.907, 8.45], [4.816, 9.271, 5.429], [9.282, 8.022, 10.781], [2.484, 5.984, 10.6], [5.555, 1.152, 13.456], [2.5, 8.381, 8.493], [2.096, 2.129, 6.828], [8.59, 2.023, 6.63], [3.251, 7.318, 10.98], [5.71, 4.23, 5.856], [5.738, 3.947, 9.12], [9.714, 5.57, 12.641], [4.728, 2.375, 14.108], [7.197, 2.202, 10.89], [0.447, 6.588, 13.065], [1.685, 7.072, 7.957], [0.053, 6.23, 6.219], [9.991, 10.393, 6.346], [1.025, 9.971, 6.571], [3.414, 4.158, 12.206], [6.66, 10.376, 8.807], [6.28, 5.552, 6.643], [3.852, 8.416, 7.611], [5.303, 1.534, 5.555], [3.381, 3.003, 6.403], [5.571, 2.79, 7.982], [1.128, 8.597, 5.743], [10.01, 1.188, 13.11], [5.718, 0.02, 6.002], [2.946, 6.941, 5.652], [9.681, -0.121, 18.738], [10.017, 0.902, 16.932], [6.133, 8.952, 22.508], [9.639, 9.91, 15.471], [0.893, 7.597, 20.526], [6.131, 3.705, 22.51], [0.835, 2.428, 20.332], [7.884, 3.379, 24.321], [7.883, 8.63, 24.321], [4.381, 4.819, 22.803], [1.092, 10.124, 17.209], [0.941, -0.145, 20.609], [9.606, 1.235, 20.245], [9.632, 8.953, 22.505], [0.89, 0.936, 24.268], [7.882, 10.068, 22.795], [0.797, 3.917, 18.811], [2.629, 1.359, 20.237], [7.931, 3.85, 19.063], [9.635, 0.978, 22.314], [4.384, 0.936, 24.268], [2.629, 3.706, 22.51], [9.285, 2.042, 15.299], [10.026, 4.205, 13.439], [4.384, 10.066, 22.796], [4.374, 2.346, 20.058], [0.88, 3.376, 24.328], [7.827, -0.15, 20.552], [4.506, 1.86, 16.859], [6.132, 6.229, 22.318], [2.632, 7.482, 23.9], [1.833, 8.518, 14.544], [2.632, 2.23, 23.895], [2.691, 0.883, 16.92], [9.633, 2.232, 23.896], [0.572, 9.092, 12.299], [0.915, 9.029, 18.997], [0.878, 8.63, 24.322], [0.882, 4.817, 22.803], [9.658, 6.514, 20.193], [6.929, 3.236, 16.133], [2.635, 0.983, 22.308], [9.619, 2.451, 18.387], [2.621, 6.434, 20.206], [4.378, 3.377, 24.324], [6.08, 6.402, 20.183], [4.367, 8.99, 19.18], [9.635, 3.702, 22.509], [7.875, 0.94, 24.265], [0.873, 5.07, 20.61], [0.888, 6.189, 24.272], [0.881, 10.069, 22.795], [7.855, 5.062, 20.697], [2.637, 6.232, 22.316], [2.631, 8.957, 22.513], [9.632, 6.228, 22.318], [7.884, 6.188, 24.274], [7.941, 2.406, 20.49], [6.135, 1.156, 20.187], [6.13, 0.979, 22.309], [4.384, 8.626, 24.321], [6.133, 7.48, 23.9], [1.207, 1.711, 15.829], [5.894, -0.139, 18.602], [9.633, 7.485, 23.897], [2.448, 5.127, 18.604], [4.793, 7.714, 14.53], [6.13, 2.231, 23.893], [7.884, 4.818, 22.801], [4.382, 6.186, 24.278], [4.442, -0.149, 20.738], [4.364, 5.113, 20.514], [2.66, 7.939, 18.713], [6.416, 1.668, 16.635], [7.858, 7.531, 20.204], [8.311, 6.156, 13.197], [4.091, 4.493, 15.938], [0.44, 3.388, 14.994], [2.944, 0.01, 18.759], [8.697, 0.4, 14.338], [3.793, 9.953, 15.934], [0.406, 4.202, 16.583], [4.08, 4.152, 14.129], [2.302, 2.468, 18.279], [7.278, 7.631, 15.376], [5.543, 5.329, 13.775], [7.912, 0.468, 16.937], [6.484, 2.407, 18.496], [4.354, 3.902, 18.209], [3.7, 9.069, 14.338], [7.791, 8.946, 18.408], [5.85, 7.729, 18.559], [6.656, 0.713, 14.62], [2.844, 7.77, 12.496], [4.371, 7.617, 20.624], [9.84, 7.824, 18.544], [6.698, 6.924, 13.884], [9.56, 5.051, 18.762], [6.333, 5.043, 18.631]]}, "run_times": ["melt and quench of 2 cells with the learned potential PET-MAD, 64 runs (171 atoms): 2,318 to 5,538 s each on 4 vCPUs (AMD EPYC, Intel Xeon).", "r²SCAN relaxation, 128 runs (171 atoms): 137 to 704 s each on 16 vCPUs (AMD EPYC, Intel Xeon).", "HSE06 single point, 4 runs (171 atoms): 494 to 1,164 s each on 16 vCPUs (AMD EPYC, Intel Xeon)."]}